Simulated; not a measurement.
{"material": "amorphous Nb₀.₈Ga₀.₂O₂.₃ on Si", "family": "amorphous insulators on silicon, germanium and other cubic channels", "design": {"channel": "Si", "host": "Nb", "guest": "Ga", "share": 0.2, "nitrogen": 0}, "what": "one cell of amorphous Nb₀.₈Ga₀.₂O₂.₃", "formula": "Ga6Nb24O69", "method": "Quenched from the melt with the learned potential PET-MAD, which also gave the vibrations, and relaxed with its cell in r²SCAN (our DFT code). The gap with vibrations is from one snapshot, so its difference from the gap at rest is noisy. A gap is at Γ. It passes over one filled level for every 20 anions, and up to as many empty ones that are spread over fewer than ten atoms. Our DFT code is version 0.2.0, and VASP is version 6.6.1, in our patched build r10. PET-MAD gives forces in two ways, as the gradient of its energy and by a quicker direct prediction, which needn't agree with it. This cell was quenched with the gradient, and the glasses in the method's own check against measurements with the direct forces. The optical permittivity is from r²SCAN in VASP.", "check_against_measurements": {"summary": "This method failed its check, against internal photoemission from one group on 12 channels and photoemission from seven groups on silicon. Between channels, a change in the insulator's conduction edge over the channel's valence edge was 0.68 eV off (root mean square), where 0.5 was allowed and predicting no change gives 0.70. A change of insulator was 0.69 eV off for electrons, against 0.64, and 0.87 for holes, against 0.92. Without silica, both were about twice as far off as predicting no change. Against internal photoemission, the conduction edges of insulators other than silica lay 0.5 eV too low on silicon, on average, and 0.5 eV too high on germanium. Barriers for holes were 0.7 eV too high on average, and Al₂O₃'s and HfO₂'s on silicon 0.9 to 2.3 eV too high. Nine of the alloy channels weren't compared, SiGe among them. The channel's gap, which the barrier for electrons subtracts, is unchecked, as are the density, the permittivity and the bonds.", "properties": {}}, "caveats": ["By our own rule, a cell is partly crystallised if its cations' strongest Bragg peak is over half a perfect crystal's. Glassy ones have 0.15 to 0.4 of it, and some lie between.", "The hybrid's gaps of these glasses can miss those of real films by about 2 eV either way. Silica's is 9.9 eV against a measured 8.9 (Afanas'ev and Stesmans, 2000)."], "quench_ps": 14.7, "partly_crystallised": false, "density_g_cm3": 4.328, "optical_permittivity_zz": 4.306, "gap_ev": {"r2scan": 3.421, "hse06": 4.469, "dielectric_dependent_pbe0": 5.073, "dielectric_dependent_pbe0_with_vibrations": 4.841}, "cations": {"Ga": {"anions_around": 4.333, "median_bond_angstrom": 1.848}, "Nb": {"anions_around": 5.625, "median_bond_angstrom": 1.964}}, "largest_force_left_ev_angstrom": 0.14, "structure_from_learned_potential": {"lattice_angstrom": [[11.517, 0.0, 0.0], [0.0, 11.517, 0.0], [0.0, 0.0, 11.517]], "sites_fractional": [["O", 0.4775, 0.715, 0.7822], ["Nb", 0.063, 0.1588, 0.5327], ["Nb", 0.5422, 0.6837, 0.9373], ["O", 0.1846, 0.3569, 0.9649], ["O", 0.8017, 0.6399, 0.6852], ["O", 0.0332, 0.3892, 0.7696], ["O", 0.5307, 0.629, 0.2802], ["Ga", 0.9209, 0.648, 0.3514], ["O", 0.4342, 0.7104, 0.0513], ["O", 0.7461, 0.43, 0.7542], ["Nb", 0.945, 0.9113, 0.5283], ["O", 0.5107, 0.5159, 0.918], ["O", 0.5431, 0.3038, 0.8314], ["O", 0.7751, 0.0044, 0.8041], ["O", 0.8531, 0.0142, 0.0183], ["Nb", 0.0584, 0.878, 0.2365], ["O", 0.8696, 0.7711, 0.9687], ["O", 0.0256, 0.8607, 0.6548], ["Nb", 0.0128, 0.6746, 0.9697], ["O", 0.5672, 0.2459, 0.3053], ["O", 0.5815, 0.9639, 0.6983], ["Nb", 0.454, 0.0658, 0.9957], ["O", 0.2769, 0.6204, 0.6883], ["O", 0.9143, 0.5968, 0.0987], ["Nb", 0.7906, 0.6972, 0.0924], ["O", 0.4001, 0.9991, 0.13], ["O", 0.8519, 0.2405, 0.1364], ["O", 0.2631, 0.854, 0.7343], ["Nb", 0.5096, 0.7308, 0.402], ["O", 0.0543, 0.809, 0.0971], ["Nb", 0.1562, 0.7486, 0.6871], ["O", 0.2674, 0.2535, 0.769], ["O", 0.3835, 0.4571, 0.0976], ["O", 0.3666, 0.0478, 0.6304], ["O", 0.6113, 0.0573, 0.9932], ["O", 0.94, 0.5646, 0.8734], ["O", 0.4074, 0.9814, 0.8686], ["Nb", 0.7502, 0.9104, 0.2789], ["O", 0.8924, 0.424, 0.571], ["O", 0.9102, 0.7471, 0.4845], ["O", 0.4323, 0.8094, 0.5793], ["Nb", 0.1148, 0.2653, 0.8236], ["Ga", 0.3326, 0.2034, 0.6349], ["O", 0.7955, 0.2663, 0.3764], ["O", 0.8835, 0.0633, 0.5725], ["Nb", 0.5056, 0.3621, 0.9785], ["Nb", 0.2126, 0.4502, 0.088], ["O", 0.0998, 0.734, 0.8483], ["Nb", 0.752, 0.7118, 0.5563], ["O", 0.4072, 0.2249, 0.0035], ["O", 0.1601, 0.5019, 0.4377], ["Nb", 0.4229, 0.9192, 0.6994], ["O", 0.6612, 0.6152, 0.0429], ["O", 0.056, 0.171, 0.6994], ["Nb", 0.7138, 0.2833, 0.23], ["O", 0.8276, 0.7332, 0.253], ["O", 0.5903, 0.6719, 0.5521], ["O", 0.776, 0.8782, 0.5863], ["O", 0.2052, 0.9162, 0.2723], ["O", 0.1406, 0.3789, 0.2124], ["Nb", 0.7935, 0.4193, 0.4396], ["Nb", 0.7246, 0.0429, 0.6603], ["O", 0.1851, 0.7499, 0.5186], ["Nb", 0.9463, 0.1248, 0.0718], ["O", 0.4137, 0.8313, 0.3297], ["Ga", 0.3541, 0.9675, 0.2763], ["O", 0.7203, 0.4342, 0.2666], ["Nb", 0.5201, 0.1634, 0.4383], ["Ga", 0.4186, 0.6041, 0.17], ["O", 0.624, 0.3274, 0.0761], ["Ga", 0.7228, 0.9468, 0.9496], ["Nb", 0.6257, 0.3588, 0.6916], ["Nb", 0.926, 0.5137, 0.7146], ["O", 0.9131, 0.9208, 0.3375], ["O", 0.9385, 0.489, 0.343], ["O", 0.0392, 0.1773, 0.9458], ["O", 0.0217, 0.266, 0.421], ["Nb", 0.2164, 0.6424, 0.3972], ["O", 0.7182, 0.0598, 0.2594], ["O", 0.7172, 0.8635, 0.1267], ["Nb", 0.4312, 0.628, 0.6455], ["O", 0.6302, 0.0693, 0.4957], ["O", 0.4976, 0.4863, 0.6744], ["O", 0.0352, 0.6082, 0.6587], ["O", 0.6589, 0.3958, 0.5266], ["Ga", 0.0682, 0.3999, 0.3517], ["O", 0.7713, 0.5943, 0.4369], ["O", 0.6927, 0.2031, 0.6776], ["O", 0.2138, 0.2073, 0.5298], ["O", 0.3991, 0.0787, 0.3774], ["O", 0.4665, 0.2565, 0.5667], ["O", 0.0762, 0.007, 0.4735], ["O", 0.1434, 0.5849, 0.0393], ["O", 0.6353, 0.8154, 0.9212], ["O", 0.0326, 0.0433, 0.1787], ["O", 0.2793, 0.6097, 0.246], ["O", 0.3797, 0.6254, 0.4684], ["O", 0.0716, 0.7164, 0.3185], ["O", 0.6512, 0.8272, 0.3875]]}, "structure_after_r2scan": {"lattice_angstrom": [[11.51, -0.032, 0.176], [-0.032, 11.056, -0.182], [0.176, -0.182, 11.317]], "sites_fractional": [["O", 0.4733, 0.723, 0.7684], ["Nb", 0.0664, 0.1534, 0.5334], ["Nb", 0.5341, 0.6892, 0.9265], ["O", 0.2173, 0.3783, 0.9563], ["O", 0.7963, 0.6483, 0.6942], ["O", 0.0185, 0.3875, 0.8107], ["O", 0.5394, 0.6504, 0.2643], ["Ga", 0.9323, 0.6577, 0.33], ["O", 0.4187, 0.7108, 0.0397], ["O", 0.726, 0.4295, 0.7523], ["Nb", 0.9581, 0.8922, 0.528], ["O", 0.5173, 0.5156, 0.8965], ["O", 0.5157, 0.29, 0.811], ["O", 0.7828, 0.9632, 0.7788], ["O", 0.8759, 0.0293, 0.9924], ["Nb", 0.0664, 0.9152, 0.2411], ["O", 0.8549, 0.7987, 0.9665], ["O", 0.0231, 0.8567, 0.6686], ["Nb", 0.9716, 0.6991, 0.997], ["O", 0.5858, 0.2639, 0.2813], ["O", 0.5755, 0.9579, 0.6629], ["Nb", 0.4887, 0.0456, 0.0058], ["O", 0.269, 0.6045, 0.698], ["O", 0.8899, 0.6553, 0.1624], ["Nb", 0.7211, 0.664, 0.1846], ["O", 0.45, 0.9687, 0.1438], ["O", 0.8577, 0.2756, 0.0884], ["O", 0.2587, 0.8448, 0.7504], ["Nb", 0.497, 0.7499, 0.4103], ["O", 0.0483, 0.8385, 0.1008], ["Nb", 0.1437, 0.7382, 0.7156], ["O", 0.2702, 0.2928, 0.7359], ["O", 0.3923, 0.4549, 0.0882], ["O", 0.3497, 0.0479, 0.6474], ["O", 0.6449, 0.0573, 0.9879], ["O", 0.9016, 0.5665, 0.9067], ["O", 0.4261, 0.9679, 0.8723], ["Nb", 0.7433, 0.9418, 0.3155], ["O", 0.9023, 0.3826, 0.6128], ["O", 0.9279, 0.7178, 0.4927], ["O", 0.4138, 0.802, 0.5713], ["Nb", 0.1354, 0.2847, 0.8317], ["Ga", 0.3317, 0.2062, 0.6115], ["O", 0.8132, 0.2816, 0.3239], ["O", 0.8986, 0.0559, 0.5703], ["Nb", 0.4945, 0.3611, 0.968], ["Nb", 0.2067, 0.4693, 0.0999], ["O", 0.0829, 0.7301, 0.8735], ["Nb", 0.7569, 0.6894, 0.5462], ["O", 0.4275, 0.2023, 0.017], ["O", 0.1627, 0.5121, 0.4231], ["Nb", 0.4179, 0.9179, 0.7063], ["O", 0.6494, 0.6301, 0.0449], ["O", 0.075, 0.1743, 0.6931], ["Nb", 0.7249, 0.3199, 0.1925], ["O", 0.7642, 0.7039, 0.3536], ["O", 0.5895, 0.6848, 0.5358], ["O", 0.777, 0.8722, 0.5373], ["O", 0.2166, 0.9658, 0.2476], ["O", 0.1349, 0.3625, 0.2028], ["Nb", 0.835, 0.3805, 0.4653], ["Nb", 0.7284, 0.0267, 0.6477], ["O", 0.1758, 0.7396, 0.5348], ["Nb", 0.958, 0.1436, 0.0619], ["O", 0.3524, 0.8054, 0.3446], ["Ga", 0.3692, 0.9626, 0.2834], ["O", 0.7238, 0.4804, 0.2204], ["Nb", 0.5615, 0.1805, 0.4222], ["Ga", 0.423, 0.6065, 0.1636], ["O", 0.6273, 0.3411, 0.0442], ["Ga", 0.7523, 0.9298, 0.9373], ["Nb", 0.6124, 0.3456, 0.683], ["Nb", 0.9036, 0.5088, 0.7474], ["O", 0.9094, 0.9079, 0.337], ["O", 0.9397, 0.4913, 0.3557], ["O", 0.08, 0.1744, 0.9504], ["O", 0.0055, 0.2764, 0.4348], ["Nb", 0.2214, 0.6625, 0.3961], ["O", 0.7481, 0.0668, 0.2274], ["O", 0.71, 0.836, 0.1788], ["Nb", 0.4172, 0.6206, 0.6358], ["O", 0.6782, 0.0696, 0.4547], ["O", 0.5037, 0.481, 0.647], ["O", 0.0223, 0.5956, 0.6874], ["O", 0.6806, 0.3162, 0.5134], ["Ga", 0.0729, 0.399, 0.3486], ["O", 0.7607, 0.5278, 0.4873], ["O", 0.6905, 0.1825, 0.6915], ["O", 0.2177, 0.1986, 0.5007], ["O", 0.4405, 0.0804, 0.3755], ["O", 0.4774, 0.249, 0.558], ["O", 0.0828, 0.9894, 0.4595], ["O", 0.0988, 0.5774, 0.0639], ["O", 0.6225, 0.8277, 0.9276], ["O", 0.0137, 0.0763, 0.1981], ["O", 0.2744, 0.5922, 0.2254], ["O", 0.3779, 0.6083, 0.4626], ["O", 0.0838, 0.7406, 0.3151], ["O", 0.5817, 0.8803, 0.3679]]}, "run_times": ["r²SCAN and HSE06 on the channel's crystal in our DFT code (8 atoms): 26 s on 16 vCPUs (Intel Xeon).", "melt and quench of the insulator on the channel with PET-MAD, 10 runs (216 atoms): 612 to 1,655 s each on 16 vCPUs (AMD EPYC, Intel Xeon).", "r²SCAN relaxation of the stack in our DFT code, 10 runs (216 atoms): 164 to 648 s each on 16 vCPUs (AMD EPYC, Intel Xeon).", "melt, quench and vibrations of the glass with PET-MAD, on its energy's gradient, 6 runs (99 atoms): 2,576 to 3,995 s each on 4 vCPUs (AMD EPYC).", "r²SCAN relaxation of the glass in our DFT code, 6 runs (99 atoms): 211 to 701 s each on 16 vCPUs (AMD EPYC, Intel Xeon).", "levels of the glass in our DFT code, once with HSE06 and twice with dielectric-dependent PBE0, 6 runs (99 atoms): 217 to 633 s each on 16 vCPUs (AMD EPYC, Intel Xeon)."]}